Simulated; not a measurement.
{"formula": "SrNiIn4", "space_group": "Cmcm", "property": "vacancy", "of": {"defect": "In vacancy", "site": ["In", "4a", 0, 0, 0], "charge": 0}, "method": {"name": "r²SCAN supercell, relaxed in a fixed cell", "program": "dft", "known_error": "In 25 pure metals the vacancy's energy was 0.3 eV from the measured one on average and up to 1.1 eV off; no alloy or metallic compound was checked, and of magnetic compounds only two oxides, whose O vacancies were 0.3 and 0.9 eV too high."}, "notes": ["It is in a supercell of 48 atoms that repeats every 10.9 Å.", "In the compound the chemical potential of In is at most its element's, and wherever it is lower, the vacancy costs less by as much.", "An element's sites are numbered in the order in which the structure lists them."], "structure": {"cell": {"a": 4.488, "b": 17.168, "c": 7.316}, "sites": [["Sr", "4c", 0, 0.3797, 0.25], ["Ni", "4c", 0, 0.7256, 0.25], ["In", "4a", 0, 0, 0], ["In", "4c", 0, 0.5769, 0.25], ["In", "8f", 0, 0.1906, 0.0502]], "relaxed_in": "r²SCAN", "starting_structure": "a calculated one from the Materials Project"}, "values": {"formation_energy_with_its_atom_put_in_its_element_eV": 1.0, "the_same_with_no_atom_moved_eV": 1.08, "element_as": "tetragonal In (space group I4/mmm)", "change_of_net_moment_muB": 0.0}, "ground_state": {"method": "r²SCAN", "program": "dft", "energy_above_hull_meV_per_atom": 16, "magnetic_order": "none"}, "notes_on_the_results": {"notes": ["Of the sites that DFT relaxed, the cheapest is In1.", "Relaxing moves the nearest atoms: 8 In by between 0.10 Å inwards and 0.05 Å outwards; 4 Sr by 0.02 Å inwards.", "A learned potential (PET-OMat) gave DFT its first guesses, and found no other low minimum by pushing the atoms around this vacancy. Also relaxed: In2, 0.21 eV higher (its largest move is Sr's 0.10 Å); In3, 0.57 eV higher (its largest move is In's 0.31 Å). That comparison is only on the relaxation's coarser k-points."]}, "run_times": {"this_property": ["The learned potential PET-OMat, relaxations of a supercell with a vacancy (47 atoms, 3 defect positions): 58 s on 16 vCPUs (AMD EPYC).", "r²SCAN relaxation in a fixed cell, 5 runs (18 k-points): from 29 s (48 atoms, 4 steps) to 69 s (47 atoms, 4 steps) on 16 vCPUs, summing to 4.2 min.", "r²SCAN single point, 13 runs: from 25 s (47 atoms, 18 k-points) to 3.9 min (47 atoms, 140 k-points) on 16 vCPUs, summing to 19 min.", "r²SCAN single point (12 atoms, 72 k-points): 24 s on 4 vCPUs (Intel Xeon).", "Together these used 6.4 vCPU-hours.", "Its runs, timed or not, include those on the perfect crystal, but not any shared ones behind its element's energy."]}}